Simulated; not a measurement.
{"formula": "LaY15O24", "space_group": "C2", "property": "Seebeck coefficient against doping and temperature", "of": {"carriers": "electrons"}, "method": {"name": "Boltzmann equation at a constant relaxation time, on HSE06's bands with spin–orbit coupling, as our own script fitted them to its levels and r²SCAN's", "program": "The DFT code and BoltzTraP2 26.3.1", "known_error": "In our only tests with gaps over 1 eV in r²SCAN, on three oxides and TiCoSb, whose gaps reach 2.2 eV, it fell short of all 14 measured coefficients, typically by a third."}, "notes": ["BoltzTraP2 interpolated the bands from 161 k-points that symmetry leaves distinct, and misses further points near the edges by about 3 meV.", "Each mass is that of one parabolic band with as many electrons and the same conductivity or Seebeck coefficient.", "The values without an axis are for grains of all orientations side by side. In so low a symmetry the axes are the conductivity's principal ones, which are found anew at each doping and temperature.", "While one sign of carrier conducts, the coefficient depends on how the relaxation time changes with energy, and not on its length. The second set of values has scattering in proportion to the density of states, which in doped crystals missed measurements by more, nearly always falling short, and sometimes had the wrong sign.", "The highest power factor is sought among the dopings of 10¹⁷ to 10²¹ per cm³ that give the coefficient the carriers' own sign, and leave the Fermi level within 0.5 eV of the gap.", "Doping only moves the Fermi level in the static crystal's bands, which is crude at 10²¹ per cm³. Phonon drag and polarons are left out, and whether the crystal can be so doped or so heated isn't calculated.", "The remaining notes are on the crystal's structure and ground state.", "The gap in r²SCAN is typically 20 to 30% too narrow, by our tests."], "caution": "Some of these results are doubtful; see the notes after them.", "structure": {"cell": {"a": 15.03, "b": 10.663, "c": 10.654, "beta": 134.82}, "sites": [["La", "2a", 0, 0.0006, 0], ["Y", "2a", 0, 0.5058, 0], ["Y", "2b", 0, 0.4396, 0.5], ["Y", "2b", 0, 0.9404, 0.5], ["Y", "4c", 0.0324, 0.7202, 0.2847], ["Y", "4c", 0.0342, 0.2244, 0.7833], ["Y", "4c", 0.2473, 0.2197, 0.745], ["Y", "4c", 0.2476, 0.4712, 0.5282], ["Y", "4c", 0.2491, 0.4733, 0.033], ["Y", "4c", 0.2486, 0.7244, 0.7482], ["O", "4c", 0.1087, 0.0923, 0.7068], ["O", "4c", 0.1094, 0.3534, 0.0115], ["O", "4c", 0.1092, 0.5925, 0.5117], ["O", "4c", 0.1159, 0.8459, 0.2209], ["O", "4c", 0.117, 0.3217, 0.4773], ["O", "4c", 0.1201, 0.6255, 0.981], ["O", "4c", 0.1195, 0.8224, 0.7605], ["O", "4c", 0.1243, 0.1264, 0.2712], ["O", "4c", 0.1506, 0.5792, 0.2806], ["O", "4c", 0.151, 0.8633, 0.5222], ["O", "4c", 0.1537, 0.3634, 0.7831], ["O", "4c", 0.158, 0.0887, 0.0239]], "relaxed_in": "r²SCAN", "starting_structure": "a guess, made by putting other elements into another crystal's structure, and relaxing or resizing it with learned potentials"}, "values": {"net_doping_per_cm3": [1e+18, 1e+19, 1e+20, 1e+21], "seebeck_coefficient_microvolt_per_K": {"300 K": [-413, -222, -74, null], "600 K": [-505, -309, -133, -16], "900 K": [-559, -362, -176, -33]}, "seebeck_coefficient_with_scattering_by_density_of_states_microvolt_per_K": {"300 K": [-361, -175, -44, null], "600 K": [-451, -257, -88, 35], "900 K": [-503, -306, -124, 24]}, "seebeck_coefficient_by_axis_microvolt_per_K": {"best conducting": {"300 K": [-413, -222, -74, null], "600 K": [-505, -309, -133, -16], "900 K": [-559, -362, -176, -33]}, "second": {"300 K": [-413, -222, -74, null], "600 K": [-505, -309, -133, -18], "900 K": [-559, -362, -176, -35]}, "third": {"300 K": [-413, -222, -74, null], "600 K": [-505, -309, -133, -13], "900 K": [-558, -361, -175, -29]}}, "conductivity_over_relaxation_time_1e18_per_ohm_m_s": {"300 K": [0.05, 0.5, 4.7, null], "600 K": [0.047, 0.47, 4.4, 25], "900 K": [0.044, 0.43, 4.1, 22]}, "conductivity_over_relaxation_time_by_axis_1e18_per_ohm_m_s": {"best conducting": {"300 K": [0.052, 0.51, 4.8, null], "600 K": [0.048, 0.48, 4.5, 26], "900 K": [0.045, 0.44, 4.2, 22]}, "second": {"300 K": [0.05, 0.5, 4.6, null], "600 K": [0.047, 0.47, 4.4, 25], "900 K": [0.043, 0.43, 4.0, 22]}, "third": {"300 K": [0.05, 0.49, 4.6, null], "600 K": [0.047, 0.47, 4.4, 24], "900 K": [0.043, 0.43, 4.0, 21]}}, "fermi_level_above_the_conduction_band_bottom_eV": {"300 K": [-0.06, 0.01, 0.13, null], "600 K": [-0.17, -0.05, 0.12, 0.49], "900 K": [-0.31, -0.13, 0.08, 0.45]}, "conductivity_mass_in_electron_masses": {"300 K": [0.56, 0.56, 0.61, null], "600 K": [0.59, 0.6, 0.63, 1.1], "900 K": [0.65, 0.65, 0.69, 1.3]}, "seebeck_mass_in_electron_masses": {"300 K": [0.54, 0.54, 0.55, null], "600 K": [0.55, 0.55, 0.56, 0.26], "900 K": [0.55, 0.55, 0.56, 0.36]}, "highest_power_factor_over_relaxation_time_1e10_W_per_m_K2_s": {"300 K": 3.0, "600 K": 7.9, "900 K": 13}, "doping_at_that_power_factor_per_cm3": {"300 K": 4e+19, "600 K": 9e+19, "900 K": 1e+20}, "seebeck_coefficient_at_that_power_factor_microvolt_per_K": {"300 K": -131, "600 K": -141, "900 K": -154}, "gap_of_these_bands_eV": 5.51}, "ground_state": {"method": "r²SCAN", "program": "dft", "energy_above_hull_meV_per_atom": 7, "magnetic_order": "none"}, "notes_on_the_results": {"notes": ["The bands are r²SCAN's, corrected by a fit to HSE06's own levels at 36 k-points. Near the edges the fit misses a point that is left out of it by about 2 meV, on average.", "The bands have a gap of 5.51 eV, against a gap of 4.51 eV in r²SCAN with spin–orbit coupling. HSE06 places f bands only roughly, so these results would be unreliable if the narrow f bands of La lay near a band edge, which this calculation doesn't tell.", "Within 0.3 eV of their bottom, the conduction bands have minima at Γ (one valley).", "A null Seebeck coefficient at one doping is where the Fermi level would lie over 0.5 eV beyond the gap, which wasn't calculated."]}, "run_times": {"this_property": ["r²SCAN+SOC single point with band energies, 7 runs (40 atoms, 24 k-points): from 80 s to 2.5 min (both of those: bands at 38 k-points) on 16 vCPUs, summing to 13 min.", "Gaussian-process model of a hybrid's correction to the bands, 3 runs: 1 to 2 s each on 4 vCPUs (Intel Xeon), summing to 5 s.", "HSE06+SOC single point with band energies, 5 runs (40 atoms, 2×2×2 k-mesh, bands at 6 k-points, light settings): 5.4 to 7.8 min each on 32 vCPUs (Intel Xeon), summing to 32 min.", "BoltzTraP2, band interpolation and Boltzmann transport (40 atoms, 76 bands, 161 irreducible k-points): 10 s on 4 vCPUs (Intel Xeon).", "BoltzTraP2, band interpolation and search for valleys (40 atoms, 76 bands, 161 irreducible k-points): 4 s on 4 vCPUs (Intel Xeon).", "Together these used 20 vCPU-hours."]}}